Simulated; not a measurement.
{"formula": "LuTaO4", "space_group": "P2/c", "property": "point defect", "of": {"defect": "interstitial H"}, "method": {"name": "HSE06 supercell at one k-point, with the atoms held where r²SCAN left them after a search in PBEsol, and corrected for its size", "program": "VASP 6.6.1, with our DFT code for the band gap and the permittivities, and pydefect 0.10.1 for the correction", "known_error": "Hydrogen's levels were 0.09 eV from measured ones on average in eight semiconductors, though in wide gaps it came out deep where a shallow state is also seen."}, "notes": ["Charges from +1 to −1 were calculated, in a supercell of 96 atoms whose images lie 10.9 Å apart. There, at one mean-value k-point, away from Γ, VASP relaxed twelve defect structures with PBEsol, and then, with r²SCAN, the best at each charge that the defect held. A relaxation stops, often at its first step in the second functional, once it is predicted to gain under 4 meV more in the first or 8 meV in the second, and that gain is counted. One that runs out of steps may have up to 50 meV left. The size correction (after Kumagai and Oba) uses a static permittivity of 14 to 26 by axis.", "Only its likeliest places were calculated, so a lower one may have been missed. Only the nearest neighbours are listed, so longer bonds may be left out.", "In such a compound of Ta, HSE06's gap may be too wide as well as too narrow, and the levels' depths err with it.", "The remaining notes are on the crystal's structure and ground state.", "In a wide-gap oxide of Ti, V, Nb, Ta, Mo or W, the gap in r²SCAN is typically 0 to 15% below the measured edge of absorption, by our tests.", "With spin–orbit coupling a gap in r²SCAN is usually too narrow, so it needn't be nearer the real one than the gap without."], "structure": {"cell": {"a": 5.054, "b": 5.426, "c": 5.232, "beta": 96.04}, "sites": [["Lu", "2e", 0, 0.231, 0.25], ["Ta", "2f", 0.5, 0.6968, 0.25], ["O", "4g", 0.2476, 0.0832, 0.595], ["O", "4g", 0.2669, 0.4328, -0.001]], "relaxed_in": "r²SCAN", "starting_structure": "a calculated one from the Materials Project"}, "values": {"host_band_gap_eV": 5.75, "stable_charges": [1, -1], "transition_levels": [{"charges": "+1/-1", "above_valence_band_eV": 4.19, "below_conduction_band_eV": 1.57}]}, "ground_state": {"method": "r²SCAN", "program": "our DFT code", "energy_above_hull_meV_per_atom": 0, "magnetic_order": "none"}, "notes_on_the_results": {"notes": ["VASP then ran HSE06 on four of the defect's structures and on the perfect cell, with the atoms held. Those are the states that were stable in r²SCAN or might become so, and the hybrid hasn't tested any other charge. The valence-band top is the perfect cell's highest level, moved by r²SCAN's step from its k-point to the true top, and the gap of 5.8 eV is HSE06's by our DFT code. These values leave out spin–orbit coupling, which narrows the ground state's gap by 0.10 eV.", "As the Fermi level rises through the gap, the defect's charge goes from +1 to −1. (+1/−1) lies 4.19 eV above the valence-band top and 1.57 eV below the conduction-band bottom. It takes more than one electron at once (negative U), and there the charge 0 lies 0.85 eV higher.", "Counting from the valence-band top, the study from r²SCAN's energies, in the same gap, has (+1/−1) at 4.08 eV.", "At a charge of +1, it has 1 O at 0.99 Å. At a charge of −1, it has 2 Ta at 2.02 to 2.15 Å, 4 O at 2.11 to 2.28 Å and 1 Lu at 2.25 Å."]}, "run_times": {"this_property": ["Our DFT code, r²SCAN single point (12 atoms, 72 k-points): 11 s on 4 vCPUs (Intel Xeon).", "Our DFT code, HSE06 single point with band energies (12 atoms, 40 k-points, bands at 5 k-points): 46 s on 16 vCPUs (AMD EPYC).", "Our DFT code, r²SCAN single point with band energies (12 atoms, 126 k-points, bands at 4 k-points): 14 s on 4 vCPUs (Intel Xeon Platinum 8259CL).", "Our DFT code, r²SCAN DFPT Γ-point phonons, permittivity and Born charges with their ground state (12 atoms, 72 k-points, further k-points of its own for the field's response): 4 s on one H100 GPU.", "pydefect, finite-size charge corrections, 18 runs: 2 to 4 s each on 4 vCPUs, summing to 50 s.", "Its runs, timed or not, include those on the perfect crystal, and the semilocal search for the defect's structures."]}}